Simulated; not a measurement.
{"formula": "Ca2CdAs2", "space_group": "Cmc2_1", "property": "phonon spectrum", "method": {"name": "harmonic phonons by finite displacements in r²SCAN+rVV10", "program": "The DFT code for the forces and phonopy 4.13 for the interpolation, with our own scripts for the force constants and sums", "known_error": "In our tests of r²SCAN on insulators without moments, the highest optical frequency at Γ, without any longitudinal shift, was typically 1.3% from the measured one (91 crystals) and the entropy at 298 K 1.2% (62), with nine in ten within about 6 and 4%, but one soft polar mode was 30% too low."}, "notes": ["The force constants are from frozen waves at 6 distinct wavevectors, on a superlattice that is at least 8 Å across. One 10.5 Å across wasn't run, since it might have passed our limits on one calculation's memory, time or number of runs.", "The LO–TO splitting is from Born charges and ε∞ found by perturbation theory with r²SCAN.", "The optical frequencies at Γ are without the shift of the longitudinal modes.", "On a superlattice under 10 Å across the displacements may be off by 5% or more, since it has few of the long waves on which they rest.", "The sums over the modes are given whether or not the crystal survives to each temperature, and leave out anharmonicity and thermal expansion.", "An instability between the calculated wavevectors could be missed, as could a weak one to a uniform strain.", "The Debye temperature is that of a Debye spectrum with the same mean frequency, and can lie far from the usual one, which rests on the sound waves.", "The dispersion's lines are in the reciprocal axes of the conventional cell, and run from Γ up to the wave that doubles the primitive cell. A point with * is interpolated, which is least sure for the lowest branches, and can make a real mode imaginary. At ζ = 0 the longitudinal modes have their shift for that direction. On a superlattice under 10 Å across, a low mode with * can be off by half or more, as one was in our test of HfVGe.", "Wavevectors q are in the reciprocal axes of the conventional cell. After ≡ comes the shortest equivalent one.", "The remaining notes are on the crystal's structure and ground state.", "The gap in r²SCAN+rVV10 is typically 20 to 30% too narrow, by our tests."], "structure": {"cell": {"a": 4.298, "b": 16.37, "c": 7.125}, "sites": [["Ca", "4a", 0, 0.0327, 0], ["Ca", "4a", 0, 0.2001, 0.3433], ["Cd", "4a", 0, 0.4015, 0.1643], ["As", "4a", 0, 0.1807, 0.7708], ["As", "4a", 0, 0.4356, 0.7879]], "relaxed_in": "r²SCAN+rVV10", "starting_structure": "a measured one from the Crystallography Open Database"}, "values": {"has_imaginary_modes": false, "highest_frequency_cm-1": 254, "optical_frequencies_at_gamma_cm-1": [71, 78, 81, 95, 101, 103, 106, 118, 119, 128, 136, 146, 147, 150, 164, 166, 166, 184, 186, 188, 190, 193, 205, 206, 215, 217, 249], "highest_longitudinal_frequency_at_gamma_cm-1": 254, "frequencies_at_zone_boundary_cm-1": {"q = (1, 0, 1/2) ≡ (0, 1, 1/2)": [33, 33, 66, 66, 82, 82, 89, 89, 100, 100, 124, 124, 136, 136, 146, 146, 156, 156, 169, 169, 179, 179, 197, 197, 207, 207, 215, 215, 242, 242], "q = (0, 0, 1/2)": [37, 37, 60, 60, 63, 63, 86, 86, 111, 111, 125, 125, 135, 135, 139, 139, 159, 159, 174, 174, 182, 182, 196, 196, 205, 205, 216, 216, 239, 239], "q = (1, 0, 0) ≡ (0, 1, 0)": [38, 53, 61, 65, 71, 76, 96, 98, 99, 102, 112, 118, 123, 140, 145, 148, 156, 162, 164, 168, 178, 187, 190, 200, 202, 206, 209, 221, 245, 245], "q = (1/2, 1/2, 1/2)": [48, 48, 67, 67, 81, 81, 92, 92, 128, 128, 134, 134, 142, 142, 146, 146, 163, 163, 173, 173, 188, 188, 194, 194, 202, 202, 217, 217, 221, 221], "q = (1/2, 1/2, 0)": [66, 70, 74, 80, 84, 86, 92, 102, 110, 115, 131, 131, 140, 148, 149, 152, 156, 156, 163, 163, 173, 188, 190, 196, 204, 207, 207, 216, 230, 236]}, "dispersion_cm-1": {"(ζ, 0, 0)": {"ζ = 0": [0, 0, 0, 71, 78, 81, 95, 101, 103, 108, 117, 119, 128, 136, 146, 147, 150, 164, 166, 166, 184, 186, 188, 190, 201, 205, 215, 217, 249, 253], "ζ = 1/2*": [69, 69, 75, 76, 83, 85, 92, 103, 111, 115, 131, 131, 141, 147, 149, 153, 156, 157, 158, 165, 173, 189, 191, 198, 203, 205, 207, 218, 232, 235], "ζ = 1": [38, 53, 61, 65, 71, 76, 96, 98, 99, 102, 112, 118, 123, 140, 145, 148, 156, 162, 164, 168, 178, 187, 190, 200, 202, 206, 209, 221, 245, 245]}, "(0, ζ, 0)": {"ζ = 0": [0, 0, 0, 71, 78, 81, 95, 101, 103, 106, 117, 119, 128, 136, 146, 147, 158, 164, 166, 166, 184, 188, 190, 193, 205, 206, 215, 216, 232, 254], "ζ = 1/2*": [24, 30, 44, 71, 76, 77, 97, 99, 99, 105, 115, 119, 127, 141, 144, 147, 156, 161, 165, 171, 178, 190, 190, 196, 206, 207, 207, 220, 237, 251], "ζ = 1": [38, 53, 61, 65, 71, 76, 96, 98, 99, 102, 112, 118, 123, 140, 145, 148, 156, 162, 164, 168, 178, 187, 190, 200, 202, 206, 209, 221, 245, 245]}, "(0, 0, ζ)": {"ζ = 0": [0, 0, 0, 75, 78, 81, 96, 101, 106, 106, 117, 119, 132, 136, 146, 150, 151, 166, 166, 169, 184, 186, 189, 193, 205, 206, 211, 217, 231, 249], "ζ = 1/4*": [25, 33, 34, 70, 70, 76, 85, 92, 107, 115, 116, 126, 126, 136, 143, 148, 159, 162, 170, 172, 178, 190, 192, 193, 205, 206, 212, 217, 233, 246], "ζ = 1/2": [37, 37, 60, 60, 63, 63, 86, 86, 111, 111, 125, 125, 135, 135, 139, 139, 159, 159, 174, 174, 182, 182, 196, 196, 205, 205, 216, 216, 239, 239]}}, "density_of_states": {"bin_width_cm-1": 20, "percent_of_modes": [0, 2, 4, 11, 9, 6, 12, 13, 11, 12, 13, 5, 2]}, "mean_frequency_cm-1": 145, "mean_frequency_by_element_cm-1": {"Ca": 166, "Cd": 107, "As": 143}, "debye_temperature_of_the_mean_frequency_K": 278, "widest_gap_cm-1": 0, "zero_point_energy_meV_per_atom": 26.9, "vibrational_free_energy_meV_per_atom": {"50 K": 26, "100 K": 22, "200 K": 0, "298 K": -33, "600 K": -178, "1000 K": -429}, "vibrational_entropy_J_per_K_mol_atoms": {"50 K": 4.4, "100 K": 13.4, "200 K": 27.5, "298 K": 36.8, "600 K": 53.8, "1000 K": 66.5}, "isochoric_heat_capacity_J_per_K_mol_atoms": {"50 K": 8.5, "100 K": 17.4, "200 K": 22.6, "298 K": 23.8, "600 K": 24.7, "1000 K": 24.8}, "isochoric_specific_heat_at_298_K_J_per_g_K": 0.348, "mean_on_site_force_constant_N_per_m": {"Ca": 71, "Cd": 93, "As": 102}, "rms_displacement_along_one_axis_at_298_K_Å": {"Ca": 0.113, "Cd": 0.105, "As": 0.102}, "rms_displacement_along_one_axis_at_0_K_Å": {"Ca": 0.055, "Cd": 0.042, "As": 0.044}, "rms_displacement_by_axis_at_298_K_Å": {"Ca": {"a": 0.101, "b": 0.112, "c": 0.126}, "Cd": {"a": 0.093, "b": 0.106, "c": 0.115}, "As": {"a": 0.086, "b": 0.096, "c": 0.121}}}, "ground_state": {"method": "r²SCAN+rVV10", "program": "dft", "energy_above_hull_meV_per_atom": 0, "magnetic_order": "none"}, "notes_on_the_results": {"notes": ["The zone's boundary is listed only where a wave doubles the cell. The softest mode there has 43% of its kinetic energy on As, 30% on Ca and 27% on Cd. Ca moves furthest.", "The spectrum has no gap wider than 6 cm⁻¹."]}, "run_times": {"this_property": ["r²SCAN+rVV10 single point, 81 runs: from 11 s (10 atoms, 128 k-points) to 32 s (20 atoms, 64 k-points) on 16 vCPUs (AMD EPYC), summing to 31 min.", "r²SCAN DFPT permittivity and Born charges with their ground state (10 atoms, 120 k-points, further k-points of its own for the field's response): 37 s on 16 vCPUs (AMD EPYC).", "phonopy, phonon spectrum and thermal properties from given force constants (10 atoms): 3 s on 4 vCPUs (AMD EPYC).", "phonopy, phonon density of states from given force constants (10 atoms): 2 s on 4 vCPUs (AMD EPYC).", "phonopy, phonon dispersion from given force constants (10 atoms): 1 s on 4 vCPUs (AMD EPYC).", "Together these used 8.5 vCPU-hours."]}}